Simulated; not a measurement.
{"formula": "MgPdF6", "space_group": "R-3", "property": "Raman spectrum", "method": {"name": "harmonic modes at Γ, from force constants, Born charges and Raman tensors by perturbation theory in r²SCAN, with Placzek's formula for a powder's areas at 532 nm and 300 K, off resonance", "program": "The DFT code, with our own scripts for the modes, their symmetries and their areas", "known_error": "In our tests on 40 insulators, half of 110 measured Raman lines were met within 1.4%, and nine in ten within 7%; the line of largest area was the one that is measured strongest in 8 of 10 crystals (whose spectra we took from memory), and no efficiency was set against a measured one."}, "notes": ["Strongest means of largest area. Widths aren't calculated, and a narrow line may stand taller.", "Only a few kinds of bond are examined in naming a mode's motion, so it may also stretch others.", "The remaining notes are on the crystal's structure and ground state.", "In our tests on compounds of Rh, Ir, Pd, Pt or Au with oxygen or a halogen, the gap in r²SCAN was typically 30 to 50% narrower than HSE06's, which may itself be too wide."], "caution": "Some of these results are doubtful; see the notes after them.", "structure": {"cell": {"a": 4.953, "c": 13.546}, "sites": [["Mg", "3a", 0, 0, 0], ["Pd", "3b", 0, 0, 0.5], ["F", "18f", 0.009, 0.3634, 0.2488]], "relaxed_in": "r²SCAN", "starting_structure": "a measured one from the Crystallography Open Database"}, "values": {"lines_allowed_by_symmetry": 6, "strongest_line_cm-1": 607, "strongest_line_percent_of_area": 43, "strongest_line_efficiency_1e-9_per_cm_per_sr": 470, "total_efficiency_1e-9_per_cm_per_sr": 1100, "lines": [{"frequency_cm-1": 146, "symmetry": "Eg", "area_percent_of_strongest": 7, "kinetic_energy_and_motion": "F 100%"}, {"frequency_cm-1": 220, "symmetry": "Ag", "area_percent_of_strongest": 15, "kinetic_energy_and_motion": "F 100%"}, {"frequency_cm-1": 259, "symmetry": "Ag", "area_percent_of_strongest": 27, "kinetic_energy_and_motion": "F 100%"}, {"frequency_cm-1": 277, "symmetry": "Eg", "area_percent_of_strongest": 35, "kinetic_energy_and_motion": "F 100%"}, {"frequency_cm-1": 567, "symmetry": "Eg", "area_percent_of_strongest": 46, "kinetic_energy_and_motion": "F 100%; stretches Pd–F"}, {"frequency_cm-1": 607, "symmetry": "Ag", "area_percent_of_strongest": 100, "kinetic_energy_and_motion": "F 100%; stretches Pd–F"}], "optical_modes_by_where_symmetry_allows_them": {"Raman": "3Ag + 3Eg", "infrared": "4Au + 4Eu"}, "mean_electronic_permittivity": 2.8}, "ground_state": {"method": "r²SCAN", "program": "dft", "energy_above_hull_meV_per_atom": 0, "magnetic_order": "none"}, "notes_on_the_results": {"notes": ["In the vibration at 607 cm⁻¹, with the largest move of an atom taken as 0.1 Å, the first-order changes of length include +0.10 Å for Pd–F (1.91 Å long) and −0.08 Å for Mg–F (1.99 Å long).", "With a least direct gap of only 2.45 eV in r²SCAN, the Raman strengths are rough, and in our test a gap of 1.2 eV gave ZnO the wrong strongest line. They grow fast as a gap narrows, so any error in the gap shows in them, and a laser of 2.33 eV that is near the real gap, or above it, gives other strengths, by resonance.", "A separate calculation of its harmonic spectrum, by frozen waves, found no imaginary mode at its own wavevectors."]}, "run_times": {"this_property": ["r²SCAN DFPT Γ-point phonons, permittivity and Born charges with their ground state (8 atoms, 196 k-points, further k-points of its own for the field's response): 15 s on 16 vCPUs (AMD EPYC).", "r²SCAN DFPT Raman tensors and χ⁽²⁾ with their ground state (8 atoms, 5×5×5 k-mesh, further k-points of its own for the field's response): 21 s on 16 vCPUs (AMD EPYC).", "Together these used 9.6 vCPU-minutes."]}}